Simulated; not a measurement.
{"material": "Pm-3m NbIr₃(100) on Cmcm NiB(110)", "family": "joints between two conductors", "design": {"substrate": "NiB", "film": "NbIr3", "fit": 1}, "method": "One abrupt interface between two stoichiometric slabs in vacuum, at 0 K, with the film strained to the substrate. Indices are on the axes of each space group's standard setting. Each crystal was relaxed beforehand in r²SCAN+rVV10 in VASP. The learned potential PET-MAD ranked its faces and endings, and with D3 chose the arrangement, and but for magnetic metals and some other magnets set the film's thinning and inner displacements and each slab's far face, which DFT holds as they are. r²SCAN+rVV10 in our DFT code (PAW, 480 eV, dipole correction) relaxed up to 6 Å on each side of the interface, and the same atoms of each slab alone, for up to three pairs of endings. The values are those of the pair with the highest work of separation less the cost of its two cuts, which is the potential's less what the bare slabs gain in DFT.", "check_against_measurements": {"summary": "The works were compared with published values for 30 pairs. The 6 pairs of solid elements, whose values rest on estimated surface energies, were 0.27 J/m² off (root mean square), but the 24 of a metal on a carbide, nitride or boride, mostly measured as liquid drops and then raised by 28% (the median by which the solid metals' calculated surface energies exceed their liquids' measured surface tensions), were 1.3 J/m² too high on average, and their differences hardly beat predicting none (1.15 against 1.26 J/m²). The work functions of 41 faces, nearly all of elements, were 0.31 eV off, and 0.11 eV too low on average. Works between other compounds, and the distance, are unchecked. About a fifth of the library was added after this comparison: most of its magnets, ordered alloys and semimetals, every crystal of over 24 atoms, and those with Pr, Nd or a noble gas.", "properties": {"work of separation": {"bar": "missed, with an error in a change of 1.18 J/m², against a bar of 0.45 and 1.44 for predicting no change", "least_change_taken_as_resolved": "1.45 J/m²"}, "contact potential": {"bar": "missed, with an error in a change of 0.41 eV, against a bar of 0.30 and 0.82 for predicting no change", "least_change_taken_as_resolved": "0.45 eV"}}}, "warnings": ["Nothing tests how far the two crystals would react in time, or whether this interface could be grown. Other faces, endings or oxygen contents can give very different values."], "caution": "Some of these results are doubtful; see the notes after them.", "substrate": {"formula": "NiB", "space_group": "Cmcm", "lattice_lengths_A": [2.908, 7.304, 2.959], "face": "(110)", "cells_in_the_ending": 1, "outer_planes_before_relaxing": "Ni, B at 0.8 Å, B at 1.1 Å, Ni at 1.9 Å", "on_the_relaxed_bare_face": "each element's outermost atom lies at a depth of 0.0 Å for B and 0.1 Å for Ni", "bare_work_function_eV": 4.89}, "film": {"formula": "NbIr3", "space_group": "Pm-3m", "lattice_lengths_A": [3.888, 3.888, 3.888], "face": "(100)", "cells_in_the_ending": 1, "outer_planes_before_relaxing": "NbIr, Ir₂ at 1.9 Å", "on_the_relaxed_bare_face": "each element's outermost atom lies at a depth of 0.0 Å for Nb and 0.0 Å for Ir", "note": "The lattice lengths are the unstrained crystal's, and the bare levels the strained film's.", "bare_work_function_eV": 5.03}, "fit": "3 cells of NbIr₃(100) on 4 of NiB(110), with [010] along [1-10], in 46.5 Å² and 100 atoms; the film is strained by +1.5% and +1.1% in the plane and −0.8% along its normal", "values": {"work_of_separation_J_per_m2": 4.23, "shortest_distance_across_A": 2.12, "contact_potential_eV": 0.14}, "standard_errors": {"work_of_separation_J_per_m2": 0.04, "shortest_distance_across_A": 0.06}, "definitions": {"work_of_separation_J_per_m2": "The energy to part the interface into two relaxed slabs, with the film still strained.", "shortest_distance_across_A": "The shortest distance between an atom of the substrate and one of the film.", "contact_potential_eV": "The film's work function less the substrate's, on the bare faces that join.", "standard_errors": "Rough allowances for tied endings, a field in a slab, charge in r²SCAN's bands or a semimetal's gap on the k-mesh. They aren't statistical, and leave out the method's own error."}, "search": ["the learned potential PET-MAD, with D3's dispersion, relaxed 32 placings of 2 pairs of endings, and has a work of separation of 4.57 J/m² for this one", "NiB ends, before relaxing and in one cell of its face, in Ni, B at 0.8 Å, B at 1.1 Å, Ni at 1.9 Å", "NbIr₃ ends, before relaxing and in one cell of its face, in NbIr, Ir₂ at 1.9 Å"], "other_endings": ["in the same DFT with NbIr₃ ending in Ir₂, NbIr at 1.9 Å, which ranks 0.12 J/m² behind: contact potential +0.14 eV and work of separation 4.14 J/m², with a bare work function of 5.03 eV for NbIr₃ and Ir–B nearest across (its joined cell's furthest atom, of Ir, moved 0.55 Å; less sure, for a rearranged bare slab)", "another pair of endings ties with the first, in this ranking or in the potential's alone, so its values could have come first"], "bonding": "shortest distance across 2.12 Å (Ir–B, the film's atom first); contacts within 1.17 times their covalent radii and 0.7 Å of both atoms' shortest: Ir–B 2.1 per nm² at 2.12 Å, Ir–Ni 12.9 per nm² at 2.32–2.92 Å, Nb–B 15.0 per nm² at 2.50–2.72 Å, Nb–Ni 12.9 per nm² at 2.71–2.89 Å", "structure": {"cell_A": [[0.0, 3.931, 0.0], [-11.836, 0.0, 0.0], [0.0, 0.0, 34.56]], "symbols": "Ni B B Ni Ni B B Ni Ni B B Ni Ni B B Ni Ni B B Ni Ni B B Ni Ni B B Ni Ni B B Ni Ni B B Ni Ni B B Ni Ni B B Ni Ni B B Ni Ni B B Ni Ni B B Ni Ni B B Ni Ni B B Ni Ir Ir Nb Ir Ir Ir Nb Ir Ir Ir Nb Ir Ir Ir Nb Ir Ir Ir Nb Ir Ir Ir Nb Ir Ir Ir Nb Ir Ir Ir Nb Ir Ir Ir Nb Ir", "substrate_atoms": 64, "positions_from_the_learned_potential_A": [[-6.66, 2.69, 6.81], [-6.66, 0.74, 7.29], [-8.14, 3.72, 7.53], [-8.14, 1.68, 8.46], [-6.66, 3.68, 9.27], [-6.66, 1.73, 10.0], [-8.14, 0.78, 10.36], [-8.14, 2.78, 11.13], [-6.66, 0.8, 11.89], [-6.66, 2.79, 12.63], [-8.16, 1.84, 13.01], [-8.15, 3.81, 13.76], [-6.65, 1.84, 14.42], [-6.65, 3.66, 15.38], [-8.14, 2.8, 15.75], [-8.04, 0.86, 16.14], [-3.7, 2.69, 6.81], [-3.7, 0.74, 7.29], [-5.18, 3.72, 7.53], [-5.18, 1.68, 8.46], [-3.7, 3.68, 9.27], [-3.7, 1.73, 10.0], [-5.18, 0.78, 10.36], [-5.18, 2.78, 11.13], [-3.68, 0.81, 11.9], [-3.68, 2.8, 12.66], [-5.16, 1.84, 13.01], [-5.16, 3.81, 13.76], [-3.68, 1.87, 14.55], [-3.71, 3.79, 15.4], [-5.17, 2.8, 15.75], [-5.27, 0.86, 16.14], [-0.74, 2.69, 6.81], [-0.74, 0.74, 7.29], [-2.22, 3.72, 7.53], [-2.22, 1.68, 8.46], [-0.74, 3.68, 9.27], [-0.74, 1.73, 10.0], [-2.22, 0.78, 10.36], [-2.22, 2.78, 11.13], [-0.74, 0.82, 11.95], [-0.74, 2.84, 12.77], [-2.19, 1.87, 13.1], [-2.26, 3.86, 13.83], [-0.74, 1.97, 14.7], [-0.73, 3.66, 16.53], [-2.21, 2.91, 15.83], [-2.42, 0.96, 16.4], [-9.62, 2.69, 6.81], [-9.62, 0.74, 7.29], [-11.1, 3.72, 7.53], [-11.1, 1.68, 8.46], [-9.62, 3.68, 9.27], [-9.62, 1.73, 10.0], [-11.1, 0.78, 10.36], [-11.1, 2.78, 11.13], [-9.63, 0.81, 11.9], [-9.63, 2.79, 12.66], [-11.12, 1.87, 13.1], [-11.05, 3.86, 13.83], [-9.63, 1.87, 14.55], [-9.6, 3.79, 15.39], [-11.09, 2.91, 15.83], [-10.88, 0.96, 16.4], [-0.73, 2.98, 27.75], [-2.71, 1.02, 27.75], [-2.71, 2.99, 26.02], [-0.74, 1.02, 25.95], [-0.74, 2.98, 23.98], [-2.71, 1.02, 23.98], [-2.72, 2.98, 22.11], [-0.74, 1.02, 22.1], [-0.73, 2.98, 20.14], [-2.68, 1.01, 20.19], [-2.7, 2.95, 18.23], [-0.73, 0.95, 18.32], [-8.62, 2.98, 27.75], [-10.6, 1.02, 27.75], [-10.6, 2.99, 26.02], [-8.63, 1.02, 25.95], [-8.63, 2.98, 23.98], [-10.6, 1.02, 23.98], [-10.58, 2.98, 22.11], [-8.61, 1.02, 22.07], [-8.62, 2.99, 20.12], [-10.62, 1.01, 20.19], [-10.61, 2.95, 18.23], [-8.72, 1.03, 18.36], [-4.68, 2.98, 27.75], [-6.65, 1.02, 27.75], [-6.65, 2.99, 26.02], [-4.68, 1.02, 25.95], [-4.68, 2.98, 23.98], [-6.65, 1.02, 23.98], [-6.65, 2.98, 22.07], [-4.7, 1.02, 22.07], [-4.69, 2.99, 20.12], [-6.65, 1.02, 20.03], [-6.66, 2.94, 17.83], [-4.59, 1.03, 18.36]], "relaxed_positions_A": [[-6.66, 2.69, 6.81], [-6.66, 0.74, 7.29], [-8.14, 3.72, 7.53], [-8.14, 1.68, 8.46], [-6.66, 3.68, 9.27], [-6.66, 1.73, 10.0], [-8.14, 0.78, 10.36], [-8.14, 2.78, 11.13], [-6.66, 0.78, 11.91], [-6.66, 2.78, 12.64], [-8.16, 1.83, 13.02], [-8.16, 3.8, 13.78], [-6.66, 1.81, 14.45], [-6.66, 3.64, 15.39], [-8.14, 2.79, 15.77], [-8.03, 0.85, 16.19], [-3.7, 2.69, 6.81], [-3.7, 0.74, 7.29], [-5.18, 3.72, 7.53], [-5.18, 1.68, 8.46], [-3.7, 3.68, 9.27], [-3.7, 1.73, 10.0], [-5.18, 0.78, 10.36], [-5.18, 2.78, 11.13], [-3.68, 0.79, 11.92], [-3.67, 2.78, 12.68], [-5.16, 1.83, 13.02], [-5.16, 3.8, 13.78], [-3.67, 1.86, 14.58], [-3.71, 3.77, 15.43], [-5.17, 2.79, 15.77], [-5.29, 0.85, 16.19], [-0.74, 2.69, 6.81], [-0.74, 0.74, 7.29], [-2.22, 3.72, 7.53], [-2.22, 1.68, 8.46], [-0.74, 3.68, 9.27], [-0.74, 1.73, 10.0], [-2.22, 0.78, 10.36], [-2.22, 2.78, 11.13], [-0.74, 0.8, 11.98], [-0.74, 2.82, 12.79], [-2.2, 1.85, 13.1], [-2.25, 3.84, 13.85], [-0.74, 1.92, 14.71], [-0.74, 3.73, 16.59], [-2.19, 2.92, 15.85], [-2.44, 0.98, 16.45], [-9.62, 2.69, 6.81], [-9.62, 0.74, 7.29], [-11.1, 3.72, 7.53], [-11.1, 1.68, 8.46], [-9.62, 3.68, 9.27], [-9.62, 1.73, 10.0], [-11.1, 0.78, 10.36], [-11.1, 2.78, 11.13], [-9.63, 0.79, 11.92], [-9.64, 2.78, 12.68], [-11.12, 1.85, 13.1], [-11.07, 3.84, 13.85], [-9.64, 1.86, 14.58], [-9.61, 3.77, 15.43], [-11.12, 2.92, 15.85], [-10.88, 0.98, 16.45], [-0.73, 2.96, 27.8], [-2.71, 1.0, 27.8], [-2.71, 2.97, 26.07], [-0.74, 1.0, 26.0], [-0.74, 2.96, 24.03], [-2.71, 1.0, 24.03], [-2.73, 2.96, 22.17], [-0.74, 1.01, 22.15], [-0.74, 2.96, 20.2], [-2.7, 1.0, 20.24], [-2.71, 2.95, 18.29], [-0.74, 0.95, 18.37], [-8.62, 2.96, 27.8], [-10.6, 1.0, 27.8], [-10.6, 2.97, 26.07], [-8.63, 1.0, 26.0], [-8.63, 2.96, 24.03], [-10.6, 1.0, 24.03], [-10.59, 2.96, 22.17], [-8.6, 1.0, 22.13], [-8.63, 2.96, 20.17], [-10.62, 1.0, 20.24], [-10.6, 2.95, 18.29], [-8.71, 1.01, 18.4], [-4.68, 2.96, 27.8], [-6.65, 1.0, 27.8], [-6.65, 2.97, 26.07], [-4.68, 1.0, 26.0], [-4.68, 2.96, 24.03], [-6.66, 1.0, 24.03], [-6.66, 2.96, 22.14], [-4.71, 1.0, 22.13], [-4.68, 2.96, 20.17], [-6.66, 1.0, 20.11], [-6.66, 2.92, 17.94], [-4.6, 1.01, 18.4]], "largest_force_eV_per_A": 0.036}, "notes_on_the_results": {"warnings": ["The joined cell has rearranged, moving an atom of B in NiB by 1.2 Å, and another search could end elsewhere.", "Alone, the slab of NiB has rearranged, moving an atom of B by 1.2 Å. Its bare levels are that slab's, and the work is measured against it."]}, "run_times": ["structure search with the learned potential PET-MAD and D3 (100 atoms): 139 s on 16 vCPUs (Intel Xeon).", "r²SCAN+rVV10 relaxation of a slab in our DFT code, 5 runs (36 to 100 atoms): 63 to 333 s each on 16 vCPUs (Intel Xeon).", "r²SCAN+rVV10 single point of a slab in our DFT code, 5 runs (36 to 100 atoms): 53 to 675 s each on 16 vCPUs (Intel Xeon)."]}